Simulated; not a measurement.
{"formula": "NaIO3", "space_group": "P6_3", "property": "refractive index and optical absorption", "method": {"name": "r²SCAN by independent particles, moved to HSE06's gap, without excitons, local fields, phonons or spin–orbit coupling", "program": "dft", "known_error": "In our tests on 54 crystals with direct gaps over 1.2 eV, it missed the refractive index measured below the gap by 3% on average, while Abbe numbers were about a quarter too high, and absorption near the edge was often only half the measured."}, "notes": ["Local fields, which are strong in a molecule or a molecular ion, would lower the index most along its bonds, and can halve the birefringence. If p, d or f levels of I form a band edge, spin–orbit coupling mixes them, which can brighten a weak or forbidden transition, though not one that parity forbids.", "Coordinates of k are in the reciprocal axes of the conventional cell.", "The remaining notes are on the crystal's structure and ground state.", "The gap in r²SCAN is typically 20 to 30% too narrow, by our tests."], "caution": "Some of these results are doubtful; see the notes after them.", "values": {"refractive_index_at_long_wavelengths": 1.77, "electronic_permittivity": 3.13, "refractive_index_at_589_nm": 1.8, "refractive_index_at_589_nm_by_polarisation": {"across c": 1.87, "along c": 1.66}, "birefringence_at_long_wavelengths": 0.193, "birefringence_at_589_nm": 0.21, "abbe_number": 31, "onset_of_direct_absorption_at_1_per_μm_eV": 5.63, "onset_above_band_gap_eV": 0.17, "onset_of_direct_absorption_at_10_per_μm_eV": 5.7, "direct_absorption_at_589_nm_per_μm": 0, "efficiency_of_an_ideal_solar_cell_0.5_μm_thick_by_direct_absorption_percent": 0.0}, "measured": ["Measured on NaIO3 (orthorhombic, Pnma): refractive index 1.63 (at 589 nm, middle principal value).", "Measured on NaIO3 (orthorhombic, Pnma): refractive index 1.74 (at 589 nm, greatest principal value).", "Measured on NaIO3 (orthorhombic, Pnma): refractive index 1.58 (at 589 nm, least principal value)."], "structure": {"cell": {"a": 5.8, "c": 5.698}, "sites": [["Na", "2a", 0, 0, 0], ["I", "2b", "1/3", "2/3", 0.1113], ["O", "6c", 0.0991, 0.7394, 0.2545]], "relaxed_in": "r²SCAN", "starting_structure": "a calculated one from the Alexandria database"}, "ground_state": {"method": "r²SCAN", "program": "dft", "energy_above_hull_meV_per_atom": 30, "magnetic_order": "none"}, "notes_on_the_results": {"notes": ["Every transition is moved up by 0.97 eV, which makes the least direct gap 5.63 eV, as in HSE06. The band gap in HSE06 is 5.46 eV, and without phonons nothing is absorbed between the two.", "The transition across r²SCAN's least direct gap, at a point near k = (0.33, 0.33, 0.04), is weak: its Kane energy 2|p|²/m is 0.64 eV, as a mean over polarisations (0.96 across c and 0.00 along c). The first transition at that point whose mean Kane energy is 1 eV or more lies 0.92 eV higher. But absorption is strong just above that gap, so the transition across the least direct gap doesn't describe the edge.", "The polarisations' onsets lie close together: their spread, from where one reaches 1 per μm to where all do, is 0.04 eV.", "Up to 13 eV, the mean ε₂, smoothed by 0.1 eV, has 5 peaks, of which the lowest in energy and the most prominent are 4.2 at 6.3 eV, 4.0 at 8.0 eV, 2.4 at 10.3 eV and 2.5 at 11.6 eV.", "Spin–orbit coupling, which is left out, narrows the least direct gap by 0.17 eV, and may move the onsets by as much.", "The onsets share the error of HSE06's gap. In our tests on crystals other than halides to which it gave 4 to 6 eV, HSE06 missed 14 measured band gaps by 0.4 eV on average, nearly always too narrow, and 28 edges of absorption by as much, either way.", "The remaining notes are on the crystal's structure and ground state.", "The crystal lies 30 meV per atom above another structure of this formula, a measured one (COD 1530853) in space group Pnma."]}, "run_times": {"this_property": ["HSE06 single point with band energies (10 atoms, 4×4×4 k-mesh, bands at 5 k-points): 22 s on 16 vCPUs (Intel Xeon).", "r²SCAN single point with independent-particle optics (10 atoms, 5×5×5 k-mesh, 79 bands, k·p interpolation between the k-points): 47 s on 4 vCPUs (Intel Xeon).", "r²SCAN single point with independent-particle optics (10 atoms, 5×5×5 k-mesh, 1 k-point for the optics, 22 empty bands): 18 s on 4 vCPUs (Intel Xeon).", "Together these used 10 vCPU-minutes."]}}